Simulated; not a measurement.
{"formula": "Li3CuS2", "space_group": "Ibam", "property": "spin–orbit splittings at the band edges", "method": {"name": "r²SCAN with spin–orbit coupling", "program": "dft", "known_error": "In our tests on 11 semiconductors with no atom heavier than tellurium, r²SCAN's split-off energies were typically 5% under the measured ones (in Carrier and Wei, arXiv:cond-mat/0403409), while its gaps are usually too narrow, and its spin splittings have had only one test against measurement (Sakano et al., arXiv:1205.3005)."}, "notes": ["The bands, and so the gap, were made self-consistent with spin–orbit coupling, with no atom moved.", "The crystal has an inversion, which with time reversal keeps every level twofold, so no band's spins are split.", "Coordinates of k are in the reciprocal axes of the conventional cell.", "The remaining notes are on the crystal's structure and ground state.", "r²SCAN puts Cu's and Ag's filled d levels too high, so such a compound's gap is typically 0.6 to 1.1 eV too narrow, and can close."], "values": {"r²SCAN_gap_without_the_coupling_eV": 2.23, "r²SCAN_gap_with_the_coupling_eV": 2.22, "valence_top_at": "zone-boundary point k = (0, 1, 0)", "conduction_bottom_at": "Γ", "valence_spin_splitting_meV": 0, "valence_spin_splitting_coefficient_α_eV_Å": 0, "conduction_spin_splitting_meV": 0, "conduction_spin_splitting_coefficient_α_eV_Å": 0}, "structure": {"cell": {"a": 5.692, "b": 11.235, "c": 6.008}, "sites": [["Li", "4a", 0, 0, 0.25], ["Li", "8g", 0, 0.2642, 0.25], ["Cu", "4d", 0.5, 0, 0], ["S", "8j", 0.2283, 0.1331, 0]], "relaxed_in": "r²SCAN", "starting_structure": "a calculated one from the Materials Project"}, "ground_state": {"method": "r²SCAN", "program": "dft", "energy_above_hull_meV_per_atom": 7, "magnetic_order": "none"}, "notes_on_the_results": {"notes": ["Without the coupling, neither edge is a threefold level that lies clear of the other bands, so no split-off energy is given."]}, "run_times": {"this_property": ["r²SCAN+SOC single point with band energies (12 atoms, 48 k-points, with a search for the band edges over many further k-points): 15 s on 16 vCPUs (Intel Xeon)."]}}